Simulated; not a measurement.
{"formula": "CdGa4As4S", "space_group": "R3m", "property": "band gap", "method": {"name": "HSE06, without phonons or spin–orbit coupling, but for the values that name the coupling", "program": "dft", "known_error": "In our tests on 150 semiconductors to which it gave 1 to 4 eV, HSE06 missed the measured gap by 0.3 eV on average, and was up to about 1 eV too narrow in ionic ones."}, "notes": ["The change that spin–orbit coupling makes to the gap is from HSE06 made self-consistent with it.", "In our tests on 16 gaps under 4 eV, HSE06 with the coupling was 0.2 eV narrower than measured on average, and it can be 1 eV narrower in an ionic crystal."], "structure": {"cell": {"a": 4.02, "c": 49.759}, "sites": [["Cd", "3a", 0, 0, 0], ["Ga", "3a", 0, 0, 0.1997], ["Ga", "3a", 0, 0, 0.4016], ["Ga", "3a", 0, 0, 0.5984], ["Ga", "3a", 0, 0, 0.8006], ["As", "3a", 0, 0, 0.0521], ["As", "3a", 0, 0, 0.2492], ["As", "3a", 0, 0, 0.4512], ["As", "3a", 0, 0, 0.8502], ["S", "3a", 0, 0, 0.6448]], "relaxed_in": "r²SCAN", "starting_structure": "a calculated one from the Materials Project"}, "values": {"band_gap_eV": 1.24, "gap_type": "direct", "valence_top_at": "Γ", "conduction_bottom_at": "Γ", "least_direct_gap_eV": 1.24, "band_gap_with_spin_orbit_eV": 1.13, "least_direct_gap_with_spin_orbit_eV": 1.13}, "ground_state": {"method": "r²SCAN", "program": "dft", "energy_above_hull_meV_per_atom": 7, "band_gap_eV": 0.87, "magnetic_order": "none"}, "run_times": {"this_property": ["HSE06 single point, 2 runs (10 atoms): 31 s (64 k-points) and 42 s (100 k-points) on 16 vCPUs (AMD EPYC).", "r²SCAN+SOC single point with band energies (10 atoms, 64 k-points, with a search for the band edges): 77 s on 16 vCPUs (AMD EPYC).", "HSE06+SOC single point (10 atoms, 64 k-points): 4.0 min on 16 vCPUs (AMD EPYC).", "Together these used 1.7 vCPU-hours."]}}